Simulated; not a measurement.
{"formula": "RbNaMoF6", "space_group": "P-31c", "property": "band gap", "method": {"name": "HSE06, without phonons or spin–orbit coupling", "program": "dft", "known_error": "In our one test on a magnet of a 4d or 5d metal HSE06's gap was about 2 eV wider than the measured one, and in 44 magnetic insulators of 3d metals it missed by 0.7 eV on average."}, "notes": ["An atomic sphere holds only a third to three quarters of a 4d or 5d ion's spin.", "The remaining notes are on the crystal's structure and ground state.", "The gap in r²SCAN+U may be too narrow, but a U on Mo or W can also open a gap in a crystal that is really a metal.", "r²SCAN+U can choose the wrong magnetic order, or give one to a crystal that really has none."], "caution": "The crystal's structure or ground state is in some doubt; see the notes after the results.", "structure": {"cell": {"a": 5.722, "c": 11.846}, "sites": [["Rb", "2b", 0, 0, 0], ["Na", "2c", "1/3", "2/3", 0.25], ["Mo", "2d", "2/3", "1/3", 0.25], ["F", "12i", 0.0444, 0.3924, 0.6547]], "relaxed_in": "r²SCAN+U (U = 2.7 eV on Mo)", "starting_structure": "a calculated one from the Alexandria database"}, "values": {"band_gap_eV": 2.28, "gap_type": "direct", "valence_top_at": "Γ", "conduction_bottom_at": "Γ", "least_direct_gap_eV": 2.28, "sizes_of_the_largest_moments_within_atomic_spheres_μB": {"Mo": 1.12}}, "ground_state": {"method": "r²SCAN+U", "program": "dft", "energy_above_hull_meV_per_atom": 31, "band_gap_eV": 1.94, "magnetic_order": "ferromagnetic", "kind_of_order_is_decided_in_this_method": false}, "notes_on_the_results": {"notes": ["Both edges belong to the majority spin.", "The valence bands are as high at M, to within 0.01 eV.", "The remaining notes are on the crystal's structure and ground state.", "The magnetic order is undecided, since the lowest states are too close to rank with confidence."]}, "run_times": {"this_property": ["HSE06 single point, 2 runs (18 atoms, 32 k-points, spin-polarised): 15 to 20 s each on 16 vCPUs (AMD EPYC).", "PBEsol+U single point, 2 runs (18 atoms, 12 k-points, spin-polarised): 6 to 7 s each on 4 vCPUs (Intel Xeon).", "PBEsol+U search for the lowest filling of the orbitals (18 atoms, 12 k-points, spin-polarised, light settings): 43 s on 4 vCPUs (Intel Xeon).", "Together these used 13 vCPU-minutes."]}}